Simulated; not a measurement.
{"formula": "Gd7RuI12", "space_group": "R-3", "property": "band gap and magnetic moments under pressure", "method": {"name": "r²SCAN+rVV10, from cells of slightly less and more volume with the shape and atoms relaxed, at 0 K", "program": "dft", "known_error": "In our tests of r²SCAN on nine mostly stiff crystals without moments, the gap's dE/d ln V was on average 1.0 eV from the measured one and its dE/dP 7 meV per GPa, though a soft crystal's error per GPa can be many times that, and those tests say nothing of a magnet's slopes."}, "notes": ["The remaining notes are on the crystal's structure and ground state.", "The ground state's band edges weren't searched for again with spin–orbit coupling, so its gap with that may be too wide. The ground state's two gaps alone don't show whether spin–orbit coupling has inverted the bands.", "Without a U, the gap in r²SCAN+rVV10 of a compound with moments on an open d shell can be several times too narrow.", "With spin–orbit coupling a gap in r²SCAN+rVV10 is usually too narrow, unless the bands are inverted, so it needn't be nearer the real one than the gap without.", "The magnetic orders were compared without spin–orbit coupling, which is strong on Ru, and can change which is lowest.", "r²SCAN+rVV10 can choose the wrong magnetic order, or give one to a crystal that really has none."], "caution": "Some of these results are doubtful; see the notes after them.", "values": {"gap_slope_with_pressure_meV_per_GPa": null, "gap_slope_with_log_volume_eV": null, "least_direct_gap_slope_with_log_volume_eV": null, "log_moment_slope_with_log_volume": 0.02, "hydrostatic_bulk_modulus_GPa": 23.4}, "structure": {"cell": {"a": 15.578, "c": 10.533}, "sites": [["Gd", "3a", 0, 0, 0], ["Gd", "18f", 0.0441, 0.1574, 0.3491], ["Ru", "3b", 0, 0, 0.5], ["I", "18f", 0.0208, 0.5876, 0.1628], ["I", "18f", 0.0532, 0.1888, 0.8426]], "relaxed_in": "r²SCAN+rVV10", "starting_structure": "a calculated one from the Open Quantum Materials Database"}, "ground_state": {"method": "r²SCAN+rVV10", "program": "dft", "energy_above_hull_meV_per_atom": 0, "band_gap_eV": 0.24, "band_gap_with_spin_orbit_eV": 0.1, "magnetic_order": "antiferromagnetic"}, "notes_on_the_results": {"notes": ["With 1% less and more volume (steps of 0.01 in ln V), and the shape and atoms relaxed, in the same magnetic order, the pressure changes by +0.24 and −0.22 GPa, which is a bulk modulus of 23.4 GPa. Each 1% of volume changes a by 0.31% and c by 0.38%.", "The r²SCAN+rVV10 gap changes by −12 meV when squeezed and by −6 meV when stretched. Those make no single slope. The squeezed side alone gives a dE/d ln V of 1.20 eV and the stretched side −0.57, and neither counts as a result.", "The least direct gap changes by −14 meV when squeezed and by +4 meV when stretched. Those make no single slope. The squeezed side alone gives a dE/d ln V of 1.43 eV and the stretched side 0.37, and neither counts as a result.", "The integral of the spin density's size, which is 2.68 μB per atom, changes by −0.02% when squeezed and by +0.02% when stretched, so d ln m/d ln V is 0.02.", "Spin–orbit coupling more than halves the gap in r²SCAN+rVV10, so these values, which leave it out, may be far off."]}, "run_times": {"this_property": ["r²SCAN+rVV10 relaxation in a fixed cell, 9 runs (40 atoms, 32 k-points, spin-polarised): from 3.2 min (1 step) to 8.5 min (4 steps) on 16 vCPUs (AMD EPYC), summing to 60 min.", "r²SCAN+rVV10 single point with band energies, 3 runs (40 atoms, 32 k-points, spin-polarised): from 3.6 min (bands at 65 k-points) to 5.0 min (bands at 64 k-points) on 16 vCPUs (AMD EPYC), summing to 13 min.", "Together these used 20 vCPU-hours."]}}